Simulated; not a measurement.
{"material": "amorphous Al₂Mg₂O₅ on 4H-SiC", "family": "amorphous insulators on GaN and silicon carbide", "design": {"channel": "4H-SiC", "host": "Al", "guest": "Mg", "share": 0.5, "nitrogen": 0}, "what": "one periodic stack of amorphous Al₂Mg₂O₅ and 4H-SiC(0001), with two interfaces", "formula": "Al26Mg26C120H24O77Si120", "method": "Quenched from the melt with the learned potential PET-MAD, and partly relaxed in r²SCAN with the channel's inner planes held. The barriers use this stack's line-up, HSE06 edges for the channel, and dielectric-dependent PBE0 edges for the vibrating glass. The channel is two mirrored halves, whose backs are capped with hydrogen and face each other across a gap.", "check_against_measurements": {"summary": "Barriers for holes were compared with 18 photoemission values from three groups, mostly of simple oxides on GaN. A change of insulator within one group's values was 0.63 eV off, against 1.03 eV for predicting no change, but among the metal oxides alone it was hardly better than predicting no change. Barriers for electrons failed the same check (1.6 eV off, no better than no change), and oxynitrides, the interface's own dipole and the other properties are unchecked.", "properties": {"barrier for holes": {"bar": "missed, with an error in a change of 0.63 eV, where 0.5 was allowed and predicting no change gives 1.03", "least_change_taken_as_resolved": "0.65 eV"}}, "failed": {"barrier for electrons": "an error in a change of 1.63 eV, against a bar of 0.50 and 1.60 for predicting no change"}}, "known_limit": "Against 12 measured cases on GaN and SiC, ten of this method's conduction edges were within about 0.8 eV, as often high as low. MgO's was about 3 eV too low, and that of an oxide of Al and Ti 1.5 eV too high. So a change in the barrier for electrons between insulators was no better than predicting none.", "caveats": ["By our own rule, a cell is partly crystallised if its cations' strongest Bragg peak is over half a perfect crystal's. Glassy ones have 0.15 to 0.4 of it, and some lie between.", "The hybrid's gaps of these glasses can miss those of real films by about 2 eV either way. Silica's is 9.9 eV against a measured 8.9 (Afanas'ev and Stesmans, 2000), and MgO's barriers on GaN are 2.3 eV for holes and 0.1 for electrons, against a measured 1.2 and 2.8 (Supardan and colleagues, 2019)."], "against_photoemission": "This very pair wasn't compared. In the check's Al₂O₃ on 4H-SiC, the insulator's conduction edge over the channel's valence edge is 0.82 eV below one group's measured value, and the barrier for holes is 0.71 eV above one group's measured value. In the check's Al₂Hf₂O₇ on 4H-SiC, the insulator's conduction edge over the channel's valence edge is 0.24 eV below one group's measured value, and the barrier for holes is 1.01 eV above one group's measured value. This design may miss by another amount.", "quench_ps": 13.8, "partly_crystallised": false, "strongest_bragg_peak_of_the_cations": 0.259, "barriers_ev": {"electrons": 0.536, "holes": 2.92}, "r2scan_gap_at_one_k_point_ev": 2.853, "largest_force_left_ev_angstrom": 0.113, "structure_from_learned_potential": {"lattice_angstrom": [[9.228, 5.328, 0.0], [-9.228, 5.328, 0.0], [0.0, 0.0, 45.088]], "sites_fractional": [["Si", 0.0025, 0.5046, 0.6077], ["Si", 0.1678, 0.8409, 0.6089], ["Si", 0.9976, 0.0006, 0.607], ["Si", 0.1678, 0.3377, 0.6083], ["Si", 0.3357, 0.6703, 0.6088], ["Si", 0.3333, 0.1687, 0.6081], ["Si", 0.5021, 0.5028, 0.6084], ["Si", 0.669, 0.837, 0.6079], ["Si", 0.5, 0.007, 0.6083], ["Si", 0.6649, 0.3357, 0.6066], ["Si", 0.8335, 0.6696, 0.6076], ["Si", 0.8335, 0.1688, 0.6072], ["C", 0.1689, 0.6726, 0.5949], ["C", 0.3335, 0.0037, 0.594], ["C", 0.1665, 0.1687, 0.5947], ["C", 0.3354, 0.5027, 0.5943], ["C", 0.502, 0.8388, 0.5951], ["C", 0.4983, 0.3353, 0.5939], ["C", 0.667, 0.6692, 0.594], ["C", 0.8332, 0.0024, 0.5934], ["C", 0.6674, 0.17, 0.5935], ["C", 0.8338, 0.5029, 0.5941], ["C", 0.9997, 0.8352, 0.5938], ["C", 0.001, 0.3365, 0.5939], ["Si", 0.1672, 0.6679, 0.5525], ["Si", 0.3332, 0.0004, 0.552], ["Si", 0.1668, 0.167, 0.5522], ["Si", 0.3337, 0.5003, 0.5523], ["Si", 0.5003, 0.8343, 0.5525], ["Si", 0.4992, 0.3335, 0.5518], ["Si", 0.6665, 0.667, 0.552], ["Si", 0.8331, 0.0003, 0.5517], ["Si", 0.6668, 0.1671, 0.5518], ["Si", 0.8335, 0.5005, 0.5519], ["Si", 0.9999, 0.8333, 0.5519], ["Si", 0.0003, 0.3339, 0.552], ["C", 0.1667, 0.5, 0.5381], ["C", 0.3333, 0.8333, 0.5381], ["C", 0.1667, 1.0, 0.5381], ["C", 0.3333, 0.3333, 0.5381], ["C", 0.5, 0.6667, 0.5381], ["C", 0.5, 0.1667, 0.5381], ["C", 0.6667, 0.5, 0.5381], ["C", 0.8333, 0.8333, 0.5381], ["C", 0.6667, 1.0, 0.5381], ["C", 0.8333, 0.3333, 0.5381], ["C", 0.0, 0.6667, 0.5381], ["C", 0.0, 0.1667, 0.5381], ["Si", 0.1667, 0.5, 0.4961], ["Si", 0.3333, 0.8333, 0.4961], ["Si", 0.1667, 1.0, 0.4961], ["Si", 0.3333, 0.3333, 0.4961], ["Si", 0.5, 0.6667, 0.4961], ["Si", 0.5, 0.1667, 0.4961], ["Si", 0.6667, 0.5, 0.4961], ["Si", 0.8333, 0.8333, 0.4961], ["Si", 0.6667, 1.0, 0.4961], ["Si", 0.8333, 0.3333, 0.4961], ["Si", 0.0, 0.6667, 0.4961], ["Si", 0.0, 0.1667, 0.4961], ["C", 0.1667, 0.6667, 0.4821], ["C", 0.3333, 0.0, 0.4821], ["C", 0.1667, 0.1667, 0.4821], ["C", 0.3333, 0.5, 0.4821], ["C", 0.5, 0.8333, 0.4821], ["C", 0.5, 0.3333, 0.4821], ["C", 0.6667, 0.6667, 0.4821], ["C", 0.8333, 0.0, 0.4821], ["C", 0.6667, 0.1667, 0.4821], ["C", 0.8333, 0.5, 0.4821], ["C", 0.0, 0.8333, 0.4821], ["C", 0.0, 0.3333, 0.4821], ["Si", 0.1667, 0.6667, 0.4402], ["Si", 0.3333, 0.0, 0.4402], ["Si", 0.1667, 0.1667, 0.4402], ["Si", 0.3333, 0.5, 0.4402], ["Si", 0.5, 0.8333, 0.4402], ["Si", 0.5, 0.3333, 0.4402], ["Si", 0.6667, 0.6667, 0.4402], ["Si", 0.8333, 0.0, 0.4402], ["Si", 0.6667, 0.1667, 0.4402], ["Si", 0.8333, 0.5, 0.4402], ["Si", 0.0, 0.8333, 0.4402], ["Si", 0.0, 0.3333, 0.4402], ["C", 1.0, 0.5, 0.4264], ["C", 0.1667, 0.8333, 0.4264], ["C", 0.0, 0.0, 0.4264], ["C", 0.1667, 0.3333, 0.4264], ["C", 0.3333, 0.6667, 0.4264], ["C", 0.3333, 0.1667, 0.4264], ["C", 0.5, 0.5, 0.4264], ["C", 0.6667, 0.8333, 0.4264], ["C", 0.5, 1.0, 0.4264], ["C", 0.6667, 0.3333, 0.4264], ["C", 0.8333, 0.6667, 0.4264], ["C", 0.8333, 0.1667, 0.4264], ["Si", 1.0, 0.5, 0.3844], ["Si", 0.1667, 0.8333, 0.3844], ["Si", 0.0, 0.0, 0.3844], ["Si", 0.1667, 0.3333, 0.3844], ["Si", 0.3333, 0.6667, 0.3844], ["Si", 0.3333, 0.1667, 0.3844], ["Si", 0.5, 0.5, 0.3844], ["Si", 0.6667, 0.8333, 0.3844], ["Si", 0.5, 1.0, 0.3844], ["Si", 0.6667, 0.3333, 0.3844], ["Si", 0.8333, 0.6667, 0.3844], ["Si", 0.8333, 0.1667, 0.3844], ["C", 0.1667, 0.6667, 0.3704], ["C", 0.3333, 0.0, 0.3704], ["C", 0.1667, 0.1667, 0.3704], ["C", 0.3333, 0.5, 0.3704], ["C", 0.5, 0.8333, 0.3704], ["C", 0.5, 0.3333, 0.3704], ["C", 0.6667, 0.6667, 0.3704], ["C", 0.8333, 0.0, 0.3704], ["C", 0.6667, 0.1667, 0.3704], ["C", 0.8333, 0.5, 0.3704], ["C", 0.0, 0.8333, 0.3704], ["C", 0.0, 0.3333, 0.3704], ["H", 0.1667, 0.6667, 0.3467], ["H", 0.3333, 0.0, 0.3467], ["H", 0.1667, 0.1667, 0.3467], ["H", 0.3333, 0.5, 0.3467], ["H", 0.5, 0.8333, 0.3467], ["H", 0.5, 0.3333, 0.3467], ["H", 0.6667, 0.6667, 0.3467], ["H", 0.8333, 0.0, 0.3467], ["H", 0.6667, 0.1667, 0.3467], ["H", 0.8333, 0.5, 0.3467], ["H", 0.0, 0.8333, 0.3467], ["H", 0.0, 0.3333, 0.3467], ["Si", 0.9995, 0.5015, 1.0], ["Si", 0.1657, 0.8404, 0.9995], ["Si", 0.0016, 0.0057, 0.0004], ["Si", 0.1691, 0.3379, 0.9994], ["Si", 0.3344, 0.6732, 0.997], ["Si", 0.3353, 0.1698, 0.0006], ["Si", 0.503, 0.5028, 0.001], ["Si", 0.6675, 0.8351, 0.0006], ["Si", 0.5047, 0.0065, 0.9997], ["Si", 0.6704, 0.336, 0.0003], ["Si", 0.8342, 0.6683, 0.0016], ["Si", 0.8337, 0.176, 0.0006], ["C", 0.1673, 0.6715, 0.0121], ["C", 0.3337, 0.0024, 0.0138], ["C", 0.1686, 0.1704, 0.0139], ["C", 0.3365, 0.5063, 0.0124], ["C", 0.5007, 0.8355, 0.0131], ["C", 0.5027, 0.3364, 0.014], ["C", 0.6676, 0.6691, 0.0146], ["C", 0.8335, 0.0053, 0.0131], ["C", 0.6683, 0.1718, 0.0149], ["C", 0.8343, 0.5022, 0.0145], ["C", 0.9997, 0.8373, 0.014], ["C", 0.0029, 0.3376, 0.0142], ["Si", 0.1672, 0.6677, 0.0551], ["Si", 0.3331, 0.0001, 0.0557], ["Si", 0.1669, 0.1673, 0.0558], ["Si", 0.3339, 0.5017, 0.0553], ["Si", 0.4996, 0.8332, 0.0553], ["Si", 0.5005, 0.3337, 0.0561], ["Si", 0.6664, 0.6668, 0.0563], ["Si", 0.8332, 0.0011, 0.0557], ["Si", 0.6669, 0.1676, 0.0562], ["Si", 0.8334, 0.5, 0.0562], ["Si", 0.0004, 0.8341, 0.056], ["Si", 0.0005, 0.3341, 0.0559], ["C", 0.1667, 0.5, 0.0697], ["C", 0.3333, 0.8333, 0.0697], ["C", 0.1667, 1.0, 0.0697], ["C", 0.3333, 0.3333, 0.0697], ["C", 0.5, 0.6667, 0.0697], ["C", 0.5, 0.1667, 0.0697], ["C", 0.6667, 0.5, 0.0697], ["C", 0.8333, 0.8333, 0.0697], ["C", 0.6667, 1.0, 0.0697], ["C", 0.8333, 0.3333, 0.0697], ["C", 0.0, 0.6667, 0.0697], ["C", 0.0, 0.1667, 0.0697], ["Si", 0.1667, 0.5, 0.1117], ["Si", 0.3333, 0.8333, 0.1117], ["Si", 0.1667, 1.0, 0.1117], ["Si", 0.3333, 0.3333, 0.1117], ["Si", 0.5, 0.6667, 0.1117], ["Si", 0.5, 0.1667, 0.1117], ["Si", 0.6667, 0.5, 0.1117], ["Si", 0.8333, 0.8333, 0.1117], ["Si", 0.6667, 1.0, 0.1117], ["Si", 0.8333, 0.3333, 0.1117], ["Si", 0.0, 0.6667, 0.1117], ["Si", 0.0, 0.1667, 0.1117], ["C", 0.1667, 0.6667, 0.1257], ["C", 0.3333, 0.0, 0.1257], ["C", 0.1667, 0.1667, 0.1257], ["C", 0.3333, 0.5, 0.1257], ["C", 0.5, 0.8333, 0.1257], ["C", 0.5, 0.3333, 0.1257], ["C", 0.6667, 0.6667, 0.1257], ["C", 0.8333, 0.0, 0.1257], ["C", 0.6667, 0.1667, 0.1257], ["C", 0.8333, 0.5, 0.1257], ["C", 0.0, 0.8333, 0.1257], ["C", 0.0, 0.3333, 0.1257], ["Si", 0.1667, 0.6667, 0.1675], ["Si", 0.3333, 0.0, 0.1675], ["Si", 0.1667, 0.1667, 0.1675], ["Si", 0.3333, 0.5, 0.1675], ["Si", 0.5, 0.8333, 0.1675], ["Si", 0.5, 0.3333, 0.1675], ["Si", 0.6667, 0.6667, 0.1675], ["Si", 0.8333, 0.0, 0.1675], ["Si", 0.6667, 0.1667, 0.1675], ["Si", 0.8333, 0.5, 0.1675], ["Si", 0.0, 0.8333, 0.1675], ["Si", 0.0, 0.3333, 0.1675], ["C", 1.0, 0.5, 0.1814], ["C", 0.1667, 0.8333, 0.1814], ["C", 0.0, 0.0, 0.1814], ["C", 0.1667, 0.3333, 0.1814], ["C", 0.3333, 0.6667, 0.1814], ["C", 0.3333, 0.1667, 0.1814], ["C", 0.5, 0.5, 0.1814], ["C", 0.6667, 0.8333, 0.1814], ["C", 0.5, 1.0, 0.1814], ["C", 0.6667, 0.3333, 0.1814], ["C", 0.8333, 0.6667, 0.1814], ["C", 0.8333, 0.1667, 0.1814], ["Si", 1.0, 0.5, 0.2234], ["Si", 0.1667, 0.8333, 0.2234], ["Si", 0.0, 0.0, 0.2234], ["Si", 0.1667, 0.3333, 0.2234], ["Si", 0.3333, 0.6667, 0.2234], ["Si", 0.3333, 0.1667, 0.2234], ["Si", 0.5, 0.5, 0.2234], ["Si", 0.6667, 0.8333, 0.2234], ["Si", 0.5, 1.0, 0.2234], ["Si", 0.6667, 0.3333, 0.2234], ["Si", 0.8333, 0.6667, 0.2234], ["Si", 0.8333, 0.1667, 0.2234], ["C", 0.1667, 0.6667, 0.2374], ["C", 0.3333, 0.0, 0.2374], ["C", 0.1667, 0.1667, 0.2374], ["C", 0.3333, 0.5, 0.2374], ["C", 0.5, 0.8333, 0.2374], ["C", 0.5, 0.3333, 0.2374], ["C", 0.6667, 0.6667, 0.2374], ["C", 0.8333, 0.0, 0.2374], ["C", 0.6667, 0.1667, 0.2374], ["C", 0.8333, 0.5, 0.2374], ["C", 0.0, 0.8333, 0.2374], ["C", 0.0, 0.3333, 0.2374], ["H", 0.1667, 0.6667, 0.2611], ["H", 0.3333, 0.0, 0.2611], ["H", 0.1667, 0.1667, 0.2611], ["H", 0.3333, 0.5, 0.2611], ["H", 0.5, 0.8333, 0.2611], ["H", 0.5, 0.3333, 0.2611], ["H", 0.6667, 0.6667, 0.2611], ["H", 0.8333, 0.0, 0.2611], ["H", 0.6667, 0.1667, 0.2611], ["H", 0.8333, 0.5, 0.2611], ["H", 0.0, 0.8333, 0.2611], ["H", 0.0, 0.3333, 0.2611], ["O", 0.9791, 0.3335, 0.6966], ["O", 0.4695, 0.3234, 0.911], ["O", 0.1568, 0.1561, 0.6901], ["O", 0.3317, 0.6858, 0.9606], ["Al", 0.1628, 0.329, 0.9262], ["O", 0.6578, 0.3361, 0.6432], ["O", 0.5958, 0.9381, 0.8555], ["O", 0.3775, 0.7579, 0.8051], ["O", 0.831, 0.9941, 0.6938], ["O", 0.2699, 0.9968, 0.9127], ["O", 0.3114, 0.494, 0.9099], ["Mg", 0.222, 0.7009, 0.7746], ["Al", 0.8298, 0.8269, 0.895], ["O", 0.5284, 0.502, 0.9631], ["Al", 0.878, 0.4484, 0.7784], ["O", 0.3366, 0.0426, 0.6942], ["Al", 0.6796, 0.6697, 0.9476], ["Mg", 0.1766, 0.5177, 0.669], ["O", 0.7001, 0.3992, 0.7927], ["Al", 0.5088, 0.328, 0.9485], ["O", 0.651, 0.8192, 0.8058], ["Al", 0.8396, 0.8415, 0.6687], ["O", 0.1878, 0.2904, 0.819], ["O", 0.5155, 0.4751, 0.8469], ["Al", 0.3117, 0.1692, 0.899], ["O", 0.5128, 0.814, 0.6977], ["O", 0.0419, 0.7074, 0.8623], ["O", 0.1619, 0.8586, 0.6451], ["Mg", 0.6304, 0.9778, 0.6692], ["O", 0.3234, 0.4985, 0.6953], ["O", 0.7139, 0.1629, 0.9009], ["O", 0.514, 0.5032, 0.6453], ["O", 0.9882, 0.9946, 0.6437], ["O", 0.8862, 0.8795, 0.8582], ["O", 0.0019, 0.0114, 0.9638], ["O", 0.4964, 0.1696, 0.7497], ["O", 0.3492, 0.8661, 0.7441], ["Al", 0.3145, 0.6553, 0.9214], ["Mg", 0.1436, 0.1223, 0.7835], ["Mg", 0.9829, 0.6618, 0.9391], ["O", 0.544, 0.064, 0.8008], ["Mg", 0.0227, 0.0195, 0.7217], ["O", 0.0689, 0.2093, 0.7515], ["O", 0.1651, 0.9915, 0.751], ["Al", 0.4732, 0.9199, 0.8275], ["O", 0.5379, 0.7739, 0.7525], ["Mg", 0.554, 0.9745, 0.7621], ["O", 0.0044, 0.8646, 0.6894], ["Mg", 0.98, 0.7957, 0.8338], ["Mg", 0.3538, 0.9137, 0.9407], ["O", 0.1665, 0.3385, 0.6447], ["O", 0.1759, 0.3462, 0.9641], ["O", 0.8468, 0.7331, 0.7998], ["O", 0.8295, 0.1876, 0.9642], ["Mg", 0.6441, 0.3152, 0.7201], ["Al", 0.8862, 0.2458, 0.8834], ["Al", 0.3024, 0.0736, 0.8323], ["Al", 0.1742, 0.009, 0.671], ["Al", 0.857, 0.3424, 0.939], ["Al", 0.0005, 0.558, 0.8846], ["Mg", 0.3351, 0.3357, 0.674], ["O", 0.5052, 0.0281, 0.6446], ["O", 0.4383, 0.8408, 0.9084], ["O", 0.8321, 0.1665, 0.6438], ["Al", 0.9164, 0.1781, 0.7737], ["O", 0.8263, 0.664, 0.965], ["O", 0.3354, 0.1644, 0.6454], ["O", 0.7634, 0.9436, 0.9062], ["Al", 0.3785, 0.3805, 0.8204], ["O", 0.1287, 0.9854, 0.8168], ["O", 0.1607, 0.1639, 0.917], ["O", 0.1582, 0.6632, 0.9094], ["O", 0.8697, 0.4814, 0.9133], ["Al", 0.6731, 0.5134, 0.6707], ["Al", 0.3802, 0.7229, 0.7258], ["Al", 0.8069, 0.8655, 0.7853], ["O", 0.9169, 0.0469, 0.7991], ["O", 0.6562, 0.1725, 0.6914], ["Al", 0.4847, 0.6905, 0.7879], ["O", 0.669, 0.3359, 0.9629], ["Mg", 0.8317, 0.0232, 0.9452], ["O", 0.0026, 0.5058, 0.6442], ["O", 0.1571, 0.8537, 0.9623], ["O", 0.4683, 0.5193, 0.7929], ["O", 0.6789, 0.8395, 0.6447], ["Mg", 0.774, 0.963, 0.8386], ["O", 0.9762, 0.4131, 0.8631], ["O", 0.7577, 0.0902, 0.7532], ["O", 0.3492, 0.1828, 0.9642], ["O", 0.6901, 0.6804, 0.6891], ["O", 0.2611, 0.5769, 0.75], ["O", 0.6808, 0.8238, 0.9638], ["Mg", 0.0321, 0.335, 0.8301], ["Mg", 0.8104, 0.1566, 0.7136], ["Mg", 0.4936, 0.6573, 0.6704], ["O", 0.8583, 0.8615, 0.7486], ["Mg", 0.688, 0.8154, 0.7209], ["O", 0.9251, 0.1554, 0.8555], ["Al", 0.5466, 0.2222, 0.7876], ["O", 0.5135, 0.0164, 0.9647], ["O", 0.8304, 0.6722, 0.6447], ["Al", 0.9583, 0.4826, 0.7111], ["Mg", 0.2319, 0.8396, 0.8817], ["O", 0.6733, 0.6601, 0.9089], ["O", 0.3475, 0.951, 0.8468], ["Mg", 0.9915, 0.7906, 0.7634], ["O", 0.9705, 0.8378, 0.9174], ["Al", 0.1143, 0.9851, 0.9366], ["Al", 0.3283, 0.0178, 0.7333], ["Mg", 0.6608, 0.5552, 0.8111], ["Mg", 0.0023, 0.1708, 0.6671], ["O", 0.3406, 0.6636, 0.6445], ["Al", 0.6171, 0.9708, 0.8943], ["O", 0.9878, 0.2999, 0.9173], ["O", 0.0179, 0.6319, 0.7768], ["Mg", 0.1905, 0.3943, 0.7283], ["O", 0.2709, 0.1605, 0.8619], ["O", 0.4001, 0.2239, 0.8071], ["O", 0.8234, 0.4952, 0.689], ["O", 0.1209, 0.6302, 0.6998], ["O", 0.5277, 0.3444, 0.6892], ["O", 0.9387, 0.3327, 0.793], ["Al", 0.4966, 0.1678, 0.6696], ["Mg", 0.4988, 0.5003, 0.8894], ["Mg", 0.0159, 0.6926, 0.6706], ["Mg", 0.823, 0.3311, 0.6629], ["Mg", 0.0688, 0.0982, 0.8465], ["O", 0.8389, 0.3959, 0.7409], ["O", 0.98, 0.4928, 0.964]]}, "structure_after_r2scan": {"lattice_angstrom": [[9.228, 5.328, 0.0], [-9.228, 5.328, 0.0], [0.0, 0.0, 45.088]], "sites_fractional": [["Si", 0.0011, 0.5009, 0.6077], ["Si", 0.1665, 0.8367, 0.6088], ["Si", 0.9973, 0.9973, 0.6071], ["Si", 0.1671, 0.3342, 0.6085], ["Si", 0.3344, 0.6666, 0.6088], ["Si", 0.3324, 0.1645, 0.608], ["Si", 0.5005, 0.4985, 0.6082], ["Si", 0.6681, 0.8334, 0.6078], ["Si", 0.4993, 0.0033, 0.6082], ["Si", 0.6648, 0.3335, 0.6067], ["Si", 0.8328, 0.6661, 0.6075], ["Si", 0.8331, 0.1656, 0.6073], ["C", 0.1678, 0.6692, 0.5949], ["C", 0.3327, 0.0002, 0.5939], ["C", 0.166, 0.1658, 0.5948], ["C", 0.3344, 0.4995, 0.5943], ["C", 0.5011, 0.8354, 0.5951], ["C", 0.4976, 0.3318, 0.5939], ["C", 0.666, 0.6658, 0.5941], ["C", 0.8328, 0.9994, 0.5935], ["C", 0.667, 0.1676, 0.5937], ["C", 0.8332, 0.5001, 0.5939], ["C", 0.9989, 0.8323, 0.5937], ["C", 0.0005, 0.3336, 0.594], ["Si", 0.167, 0.6674, 0.5526], ["Si", 0.3331, 0.9998, 0.5521], ["Si", 0.1667, 0.1665, 0.5523], ["Si", 0.3335, 0.4997, 0.5523], ["Si", 0.5001, 0.8338, 0.5526], ["Si", 0.4991, 0.3328, 0.552], ["Si", 0.6663, 0.6664, 0.5521], ["Si", 0.8331, 0.9998, 0.5518], ["Si", 0.6667, 0.1667, 0.552], ["Si", 0.8334, 0.5001, 0.552], ["Si", 0.9997, 0.8329, 0.552], ["Si", 0.0002, 0.3334, 0.5521], ["C", 0.1667, 0.5, 0.5381], ["C", 0.3333, 0.8333, 0.5381], ["C", 0.1667, 1.0, 0.5381], ["C", 0.3333, 0.3333, 0.5381], ["C", 0.5, 0.6667, 0.5381], ["C", 0.5, 0.1667, 0.5381], ["C", 0.6667, 0.5, 0.5381], ["C", 0.8333, 0.8333, 0.5381], ["C", 0.6667, 1.0, 0.5381], ["C", 0.8333, 0.3333, 0.5381], ["C", 0.0, 0.6667, 0.5381], ["C", 0.0, 0.1667, 0.5381], ["Si", 0.1667, 0.5, 0.4961], ["Si", 0.3333, 0.8333, 0.4961], ["Si", 0.1667, 1.0, 0.4961], ["Si", 0.3333, 0.3333, 0.4961], ["Si", 0.5, 0.6667, 0.4961], ["Si", 0.5, 0.1667, 0.4961], ["Si", 0.6667, 0.5, 0.4961], ["Si", 0.8333, 0.8333, 0.4961], ["Si", 0.6667, 1.0, 0.4961], ["Si", 0.8333, 0.3333, 0.4961], ["Si", 0.0, 0.6667, 0.4961], ["Si", 0.0, 0.1667, 0.4961], ["C", 0.1667, 0.6667, 0.4821], ["C", 0.3333, 0.0, 0.4821], ["C", 0.1667, 0.1667, 0.4821], ["C", 0.3333, 0.5, 0.4821], ["C", 0.5, 0.8333, 0.4821], ["C", 0.5, 0.3333, 0.4821], ["C", 0.6667, 0.6667, 0.4821], ["C", 0.8333, 0.0, 0.4821], ["C", 0.6667, 0.1667, 0.4821], ["C", 0.8333, 0.5, 0.4821], ["C", 0.0, 0.8333, 0.4821], ["C", 0.0, 0.3333, 0.4821], ["Si", 0.1667, 0.6667, 0.4402], ["Si", 0.3333, 0.0, 0.4402], ["Si", 0.1667, 0.1667, 0.4402], ["Si", 0.3333, 0.5, 0.4402], ["Si", 0.5, 0.8333, 0.4402], ["Si", 0.5, 0.3333, 0.4402], ["Si", 0.6667, 0.6667, 0.4402], ["Si", 0.8333, 0.0, 0.4402], ["Si", 0.6667, 0.1667, 0.4402], ["Si", 0.8333, 0.5, 0.4402], ["Si", 0.0, 0.8333, 0.4402], ["Si", 0.0, 0.3333, 0.4402], ["C", 1.0, 0.5, 0.4264], ["C", 0.1667, 0.8333, 0.4264], ["C", 0.0, 0.0, 0.4264], ["C", 0.1667, 0.3333, 0.4264], ["C", 0.3333, 0.6667, 0.4264], ["C", 0.3333, 0.1667, 0.4264], ["C", 0.5, 0.5, 0.4264], ["C", 0.6667, 0.8333, 0.4264], ["C", 0.5, 1.0, 0.4264], ["C", 0.6667, 0.3333, 0.4264], ["C", 0.8333, 0.6667, 0.4264], ["C", 0.8333, 0.1667, 0.4264], ["Si", 1.0, 0.5, 0.3844], ["Si", 0.1667, 0.8333, 0.3844], ["Si", 0.0, 0.0, 0.3844], ["Si", 0.1667, 0.3333, 0.3844], ["Si", 0.3333, 0.6667, 0.3844], ["Si", 0.3333, 0.1667, 0.3844], ["Si", 0.5, 0.5, 0.3844], ["Si", 0.6667, 0.8333, 0.3844], ["Si", 0.5, 1.0, 0.3844], ["Si", 0.6667, 0.3333, 0.3844], ["Si", 0.8333, 0.6667, 0.3844], ["Si", 0.8333, 0.1667, 0.3844], ["C", 0.1667, 0.6667, 0.3704], ["C", 0.3333, 0.0, 0.3704], ["C", 0.1667, 0.1667, 0.3704], ["C", 0.3333, 0.5, 0.3704], ["C", 0.5, 0.8333, 0.3704], ["C", 0.5, 0.3333, 0.3704], ["C", 0.6667, 0.6667, 0.3704], ["C", 0.8333, 0.0, 0.3704], ["C", 0.6667, 0.1667, 0.3704], ["C", 0.8333, 0.5, 0.3704], ["C", 0.0, 0.8333, 0.3704], ["C", 0.0, 0.3333, 0.3704], ["H", 0.1667, 0.6667, 0.3467], ["H", 0.3333, 0.0, 0.3467], ["H", 0.1667, 0.1667, 0.3467], ["H", 0.3333, 0.5, 0.3467], ["H", 0.5, 0.8333, 0.3467], ["H", 0.5, 0.3333, 0.3467], ["H", 0.6667, 0.6667, 0.3467], ["H", 0.8333, 0.0, 0.3467], ["H", 0.6667, 0.1667, 0.3467], ["H", 0.8333, 0.5, 0.3467], ["H", 0.0, 0.8333, 0.3467], ["H", 0.0, 0.3333, 0.3467], ["Si", 0.9988, 0.4975, 0.0002], ["Si", 0.164, 0.8354, 0.9995], ["Si", 0.9999, 0.0006, 0.9998], ["Si", 0.1666, 0.3326, 0.9991], ["Si", 0.3325, 0.6682, 0.997], ["Si", 0.3335, 0.1654, 0.0006], ["Si", 0.5008, 0.4974, 0.0008], ["Si", 0.6654, 0.8298, 0.0001], ["Si", 0.503, 0.0022, 0.9994], ["Si", 0.6684, 0.332, 0.0003], ["Si", 0.8327, 0.664, 0.0013], ["Si", 0.8318, 0.1707, 0.0005], ["C", 0.1663, 0.6676, 0.0123], ["C", 0.3324, 0.9985, 0.0138], ["C", 0.1666, 0.1662, 0.0137], ["C", 0.3344, 0.5015, 0.0121], ["C", 0.4995, 0.8316, 0.0129], ["C", 0.5008, 0.3325, 0.0142], ["C", 0.6658, 0.6645, 0.0144], ["C", 0.832, 0.0007, 0.0128], ["C", 0.6669, 0.1677, 0.0148], ["C", 0.8335, 0.4988, 0.0145], ["C", 0.9982, 0.8333, 0.0139], ["C", 0.0013, 0.3334, 0.0141], ["Si", 0.167, 0.6671, 0.0551], ["Si", 0.3329, 0.9994, 0.0556], ["Si", 0.1664, 0.1664, 0.0556], ["Si", 0.3336, 0.5008, 0.0551], ["Si", 0.4995, 0.8326, 0.0552], ["Si", 0.5003, 0.3331, 0.0561], ["Si", 0.6661, 0.6661, 0.0561], ["Si", 0.833, 0.0003, 0.0555], ["Si", 0.6666, 0.1669, 0.0561], ["Si", 0.8332, 0.4994, 0.0561], ["Si", 0.0, 0.8335, 0.0558], ["Si", 0.0002, 0.3333, 0.0558], ["C", 0.1667, 0.5, 0.0697], ["C", 0.3333, 0.8333, 0.0697], ["C", 0.1667, 1.0, 0.0697], ["C", 0.3333, 0.3333, 0.0697], ["C", 0.5, 0.6667, 0.0697], ["C", 0.5, 0.1667, 0.0697], ["C", 0.6667, 0.5, 0.0697], ["C", 0.8333, 0.8333, 0.0697], ["C", 0.6667, 1.0, 0.0697], ["C", 0.8333, 0.3333, 0.0697], ["C", 0.0, 0.6667, 0.0697], ["C", 0.0, 0.1667, 0.0697], ["Si", 0.1667, 0.5, 0.1117], ["Si", 0.3333, 0.8333, 0.1117], ["Si", 0.1667, 1.0, 0.1117], ["Si", 0.3333, 0.3333, 0.1117], ["Si", 0.5, 0.6667, 0.1117], ["Si", 0.5, 0.1667, 0.1117], ["Si", 0.6667, 0.5, 0.1117], ["Si", 0.8333, 0.8333, 0.1117], ["Si", 0.6667, 1.0, 0.1117], ["Si", 0.8333, 0.3333, 0.1117], ["Si", 0.0, 0.6667, 0.1117], ["Si", 0.0, 0.1667, 0.1117], ["C", 0.1667, 0.6667, 0.1257], ["C", 0.3333, 0.0, 0.1257], ["C", 0.1667, 0.1667, 0.1257], ["C", 0.3333, 0.5, 0.1257], ["C", 0.5, 0.8333, 0.1257], ["C", 0.5, 0.3333, 0.1257], ["C", 0.6667, 0.6667, 0.1257], ["C", 0.8333, 0.0, 0.1257], ["C", 0.6667, 0.1667, 0.1257], ["C", 0.8333, 0.5, 0.1257], ["C", 0.0, 0.8333, 0.1257], ["C", 0.0, 0.3333, 0.1257], ["Si", 0.1667, 0.6667, 0.1675], ["Si", 0.3333, 0.0, 0.1675], ["Si", 0.1667, 0.1667, 0.1675], ["Si", 0.3333, 0.5, 0.1675], ["Si", 0.5, 0.8333, 0.1675], ["Si", 0.5, 0.3333, 0.1675], ["Si", 0.6667, 0.6667, 0.1675], ["Si", 0.8333, 0.0, 0.1675], ["Si", 0.6667, 0.1667, 0.1675], ["Si", 0.8333, 0.5, 0.1675], ["Si", 0.0, 0.8333, 0.1675], ["Si", 0.0, 0.3333, 0.1675], ["C", 1.0, 0.5, 0.1814], ["C", 0.1667, 0.8333, 0.1814], ["C", 0.0, 0.0, 0.1814], ["C", 0.1667, 0.3333, 0.1814], ["C", 0.3333, 0.6667, 0.1814], ["C", 0.3333, 0.1667, 0.1814], ["C", 0.5, 0.5, 0.1814], ["C", 0.6667, 0.8333, 0.1814], ["C", 0.5, 1.0, 0.1814], ["C", 0.6667, 0.3333, 0.1814], ["C", 0.8333, 0.6667, 0.1814], ["C", 0.8333, 0.1667, 0.1814], ["Si", 1.0, 0.5, 0.2234], ["Si", 0.1667, 0.8333, 0.2234], ["Si", 0.0, 0.0, 0.2234], ["Si", 0.1667, 0.3333, 0.2234], ["Si", 0.3333, 0.6667, 0.2234], ["Si", 0.3333, 0.1667, 0.2234], ["Si", 0.5, 0.5, 0.2234], ["Si", 0.6667, 0.8333, 0.2234], ["Si", 0.5, 1.0, 0.2234], ["Si", 0.6667, 0.3333, 0.2234], ["Si", 0.8333, 0.6667, 0.2234], ["Si", 0.8333, 0.1667, 0.2234], ["C", 0.1667, 0.6667, 0.2374], ["C", 0.3333, 0.0, 0.2374], ["C", 0.1667, 0.1667, 0.2374], ["C", 0.3333, 0.5, 0.2374], ["C", 0.5, 0.8333, 0.2374], ["C", 0.5, 0.3333, 0.2374], ["C", 0.6667, 0.6667, 0.2374], ["C", 0.8333, 0.0, 0.2374], ["C", 0.6667, 0.1667, 0.2374], ["C", 0.8333, 0.5, 0.2374], ["C", 0.0, 0.8333, 0.2374], ["C", 0.0, 0.3333, 0.2374], ["H", 0.1667, 0.6667, 0.2611], ["H", 0.3333, 0.0, 0.2611], ["H", 0.1667, 0.1667, 0.2611], ["H", 0.3333, 0.5, 0.2611], ["H", 0.5, 0.8333, 0.2611], ["H", 0.5, 0.3333, 0.2611], ["H", 0.6667, 0.6667, 0.2611], ["H", 0.8333, 0.0, 0.2611], ["H", 0.6667, 0.1667, 0.2611], ["H", 0.8333, 0.5, 0.2611], ["H", 0.0, 0.8333, 0.2611], ["H", 0.0, 0.3333, 0.2611], ["O", 0.9814, 0.3223, 0.6968], ["O", 0.466, 0.3043, 0.9106], ["O", 0.1562, 0.1522, 0.691], ["O", 0.3283, 0.6783, 0.9604], ["Al", 0.1593, 0.3096, 0.926], ["O", 0.6594, 0.3361, 0.6434], ["O", 0.5825, 0.8968, 0.8539], ["O", 0.3639, 0.72, 0.8036], ["O", 0.8285, 0.9832, 0.6935], ["O", 0.266, 0.9764, 0.9127], ["O", 0.3069, 0.4746, 0.9099], ["Mg", 0.2101, 0.6665, 0.7722], ["Al", 0.8246, 0.8051, 0.8945], ["O", 0.5245, 0.4933, 0.963], ["Al", 0.8638, 0.4084, 0.7767], ["O", 0.3301, 0.0272, 0.6938], ["Al", 0.6751, 0.6595, 0.9474], ["Mg", 0.1727, 0.5115, 0.6686], ["O", 0.6879, 0.3616, 0.7911], ["Al", 0.5055, 0.3178, 0.9483], ["O", 0.6385, 0.7797, 0.8042], ["Al", 0.8367, 0.8324, 0.6687], ["O", 0.1783, 0.2575, 0.8185], ["O", 0.5053, 0.4426, 0.8462], ["Al", 0.3091, 0.1481, 0.8987], ["O", 0.5109, 0.8019, 0.6979], ["O", 0.0356, 0.6827, 0.862], ["O", 0.1591, 0.8513, 0.6449], ["Mg", 0.6267, 0.9685, 0.67], ["O", 0.3239, 0.5028, 0.6963], ["O", 0.7017, 0.1322, 0.8965], ["O", 0.5092, 0.4948, 0.6452], ["O", 0.989, 0.9894, 0.6439], ["O", 0.8754, 0.8499, 0.8573], ["O", 0.9979, 0.0002, 0.9631], ["O", 0.4832, 0.1367, 0.749], ["O", 0.3365, 0.831, 0.7428], ["Al", 0.3108, 0.6361, 0.9215], ["Mg", 0.134, 0.0894, 0.783], ["Mg", 0.9766, 0.648, 0.9384], ["O", 0.5322, 0.0245, 0.7994], ["Mg", 0.0155, 0.9999, 0.7219], ["O", 0.0533, 0.1736, 0.7509], ["O", 0.1553, 0.9603, 0.7501], ["Al", 0.4593, 0.8812, 0.8262], ["O", 0.5215, 0.7296, 0.751], ["Mg", 0.5378, 0.93, 0.7607], ["O", 0.0021, 0.8558, 0.6891], ["Mg", 0.9696, 0.7663, 0.8332], ["Mg", 0.352, 0.8938, 0.9407], ["O", 0.1664, 0.3334, 0.645], ["O", 0.1682, 0.3355, 0.9637], ["O", 0.8386, 0.6966, 0.7988], ["O", 0.8283, 0.1799, 0.9639], ["Mg", 0.6282, 0.2904, 0.7209], ["Al", 0.8773, 0.2195, 0.8821], ["Al", 0.2927, 0.0409, 0.832], ["Al", 0.1706, 0.0005, 0.6709], ["Al", 0.8706, 0.3366, 0.9396], ["Al", 0.9978, 0.5345, 0.884], ["Mg", 0.3348, 0.3309, 0.673], ["O", 0.5036, 0.0217, 0.6444], ["O", 0.4341, 0.8182, 0.908], ["O", 0.8322, 0.1622, 0.6438], ["Al", 0.9005, 0.1374, 0.7734], ["O", 0.8232, 0.6563, 0.9647], ["O", 0.333, 0.1576, 0.6455], ["O", 0.7575, 0.9205, 0.9055], ["Al", 0.3691, 0.3458, 0.8196], ["O", 0.1195, 0.9546, 0.8165], ["O", 0.1594, 0.1466, 0.9167], ["O", 0.1541, 0.6411, 0.9089], ["O", 0.8688, 0.4617, 0.913], ["Al", 0.6708, 0.5019, 0.6709], ["Al", 0.3676, 0.6745, 0.7232], ["Al", 0.796, 0.8273, 0.7846], ["O", 0.9041, 0.0089, 0.7987], ["O", 0.6512, 0.1603, 0.691], ["Al", 0.4709, 0.6507, 0.7867], ["O", 0.6654, 0.3308, 0.9633], ["Mg", 0.8273, 0.0139, 0.9437], ["O", 0.9992, 0.4995, 0.6442], ["O", 0.1537, 0.8435, 0.9623], ["O", 0.4574, 0.4809, 0.7916], ["O", 0.6771, 0.8331, 0.6446], ["Mg", 0.7639, 0.932, 0.837], ["O", 0.9727, 0.3887, 0.8624], ["O", 0.7434, 0.0471, 0.7521], ["O", 0.3468, 0.1768, 0.9644], ["O", 0.6874, 0.6692, 0.6885], ["O", 0.2425, 0.5362, 0.7491], ["O", 0.6772, 0.8148, 0.9634], ["Mg", 0.0249, 0.3064, 0.829], ["Mg", 0.8054, 0.1498, 0.7153], ["Mg", 0.4965, 0.6546, 0.669], ["O", 0.8491, 0.8311, 0.7478], ["Mg", 0.683, 0.8024, 0.7209], ["O", 0.9163, 0.1274, 0.8544], ["Al", 0.5343, 0.1832, 0.7869], ["O", 0.5102, 0.0093, 0.9643], ["O", 0.8294, 0.6659, 0.6446], ["Al", 0.9551, 0.4689, 0.7123], ["Mg", 0.2245, 0.8173, 0.8816], ["O", 0.6694, 0.6392, 0.9088], ["O", 0.3378, 0.9174, 0.8459], ["Mg", 0.9813, 0.7578, 0.761], ["O", 0.9682, 0.8208, 0.9166], ["Al", 0.1098, 0.9678, 0.9364], ["Al", 0.3177, 0.984, 0.7325], ["Mg", 0.6497, 0.5191, 0.81], ["Mg", 0.9982, 0.1622, 0.6675], ["O", 0.3379, 0.657, 0.6444], ["Al", 0.609, 0.9423, 0.8921], ["O", 0.9807, 0.275, 0.9166], ["O", 0.0018, 0.5915, 0.7717], ["Mg", 0.1721, 0.3572, 0.7264], ["O", 0.2623, 0.1282, 0.8618], ["O", 0.3916, 0.1895, 0.8068], ["O", 0.822, 0.4865, 0.6902], ["O", 0.1142, 0.6175, 0.7], ["O", 0.5228, 0.3323, 0.6894], ["O", 0.9232, 0.2938, 0.7922], ["Al", 0.4893, 0.1544, 0.6698], ["Mg", 0.4966, 0.4786, 0.8883], ["Mg", 0.0122, 0.6821, 0.6707], ["Mg", 0.8199, 0.323, 0.6633], ["Mg", 0.0594, 0.068, 0.846], ["O", 0.8253, 0.3522, 0.7392], ["O", 0.9829, 0.4876, 0.9641]]}, "definitions": "The barrier for holes is the channel's valence edge less the insulator's, and that for electrons is the insulator's conduction edge less the channel's. By our own rule, the glass's valence edge passes over one filled level for every 20 anions, which in oxides usually puts it 0.2 to 0.7 eV under the highest, and with nitrogen can put it further. Its conduction edge passes over up to as many empty levels that are spread over fewer than ten atoms.", "run_times": ["r²SCAN and HSE06 on the channel's crystal (8 atoms): 8 s on 16 vCPUs (Intel Xeon).", "melt, quench and vibrations of the glass with PET-MAD, 6 runs (126 atoms): 1,269 to 2,663 s each on 4 vCPUs (AMD EPYC, Intel Xeon).", "r²SCAN relaxation of the glass in the DFT code, 6 runs (126 atoms): 90 to 244 s each on 16 vCPUs (AMD EPYC, Intel Xeon).", "levels of the glass in the DFT code, once with HSE06 and twice with dielectric-dependent PBE0, 6 runs (126 atoms): 185 to 324 s each on 16 vCPUs (AMD EPYC).", "melt and quench of the insulator on the channel with PET-MAD, 10 runs (297 atoms): 968 to 2,097 s each on 16 vCPUs (AMD EPYC, Intel Xeon).", "r²SCAN relaxation of the stack in the DFT code, 10 runs (393 atoms): 152 to 564 s each on 16 vCPUs (AMD EPYC, Intel Xeon)."]}